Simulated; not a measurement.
{"formula": "Cu2Au8Ga", "space_group": "C2/m", "property": "optical response and colour of a metal", "method": {"name": "r²SCAN", "program": "dft", "known_error": "In our tests on 21 metals, its reflectance near 633 nm missed the measured one by 4 percentage points in the median, but by 19 to 28 in copper, TiN and AuAl₂, and in an earlier test by 38 in VN."}, "notes": ["The spectrum is that of independent particles, without local fields or spin–orbit coupling. The free electrons' damping isn't calculated, but taken as 0.1 eV. The transitions between bands are smeared by 0.1 eV, and their lifetimes, which would smooth peaks and dips, are left out.", "A reflectance is a flat surface's at normal incidence, and the colour is that of its mirror reflection in daylight. They and ε are means over polarisations. The film is free-standing and has that mean ε, and the sunlight is AM1.5G. The sphere is far smaller than the wavelength, and a value for a range is a mean over photon energy.", "r²SCAN puts the filled d bands of Au too high, so any transitions from them begin too low, in a true metal by some tenths of an eV.", "The lowest plasmon is taken as the first energy at which ε₁ rises through zero with an ε₂ under 2, or under 5 if that zero is sharp."], "structure": {"cell": {"a": 14.003, "b": 4.178, "c": 6.489, "beta": 108.46}, "sites": [["Cu", "4i", 0.2792, 0, 0.3595], ["Au", "4i", 0.1021, 0, 0.4561], ["Au", "4i", 0.1769, 0, 0.9271], ["Au", "4i", 0.3491, 0, 0.7897], ["Au", "4i", 0.4556, 0, 0.2712], ["Ga", "2a", 0, 0, 0]], "relaxed_in": "r²SCAN", "starting_structure": "a calculated one from the Alexandria database"}, "values": {"unscreened_plasma_energy_of_free_electrons_eV": 6.97, "least_unscreened_plasma_energy_over_polarisations_eV": 6.77, "polarisation_of_plasmon_and_onset": "none, as they are those of the mean ε", "lowest_plasmon_eV": null, "interband_onset_eV": null, "reflectance_percent": {"450 nm": 50, "550 nm": 64, "633 nm": 75, "650 nm": 77}, "permittivity_at_633_nm": {"ε1": -12, "ε2": 8.3}, "interband_ε2": {"0.5 eV": 101, "0.75 eV": 55, "1 eV": 24, "1.25 eV": 15, "1.5 eV": 11, "2 eV": 7.8, "3 eV": 8.6, "5 eV": 5.1}, "plasmonic_quality_−ε1/ε2_at_633_nm": 1.4, "colour_CIELAB": {"L*": 84, "a*": 3, "b*": 13, "C*": 13}, "sunlight_absorbed_by_an_opaque_piece_percent": 24, "daylight_through_a_10_nm_film_percent": 40, "width_of_hyperbolic_range_eV": 0.0, "absorption_of_a_small_sphere_in_water_um2_per_um3": {"400 to 700 nm": 26, "700 to 1350 nm": 2.1}, "mean_interband_ε2_from_800_to_2500_nm": 36}, "ground_state": {"method": "r²SCAN", "program": "dft", "energy_above_hull_meV_per_atom": 32, "magnetic_order": "none"}, "notes_on_the_results": {"notes": ["The free electrons' plasma energy is 6.97 eV (7.1 along b, 7.1 at 34° from a and 6.8 at 52° from c). The mean ε₁ first rises through zero at 5.53 eV, but with an ε₂ of 4.9 that is too damped to count as a plasmon. With such a loss a zero counts only if its width is under a fifth of its energy, and this one's width is more than that energy. The mean ε has no plasmon up to 22 eV.", "The mean ε₂ of the transitions between bands is already over 1 at 0.3 eV, the lowest energy that is looked at, so no onset is given.", "The absorption of a small sphere of it in water has no strong, clear peak between 0.5 and 5 eV, but rises to 76 μm² per μm³ by 5 eV. The sphere's plasmon needs ε₁ near −3.5 and a small ε₂.", "From 5.24 eV to 5.76 eV, ε₁ is negative for one polarisation and positive for another, and that is the widest of several such stretches. But to count as hyperbolic it has to be larger in size than ε₂ in both, and no such range is 0.05 eV wide. Within that stretch it comes nearest at 5.50 eV, where ε is −0.23 + 4.8i at 47° from a and 0.24 + 5.0i at 28° from c."]}, "run_times": {"this_property": ["r²SCAN single point with independent-particle optics (11 atoms, 384 k-points, 158 bands, k·p interpolation between the k-points): 95 s on 16 vCPUs (Intel Xeon)."]}}